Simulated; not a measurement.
{"material": "amorphous Hf₀.₇Sr₀.₃O₁.₇ on 4H-SiC", "family": "amorphous insulators on GaN and silicon carbide", "design": {"channel": "4H-SiC", "host": "Hf", "guest": "Sr", "share": 0.3, "nitrogen": 0}, "what": "one periodic stack of amorphous Hf₀.₇Sr₀.₃O₁.₇ and 4H-SiC(0001), with two interfaces", "formula": "Hf24Sr10C120H24O70Si120", "method": "Quenched from the melt with the learned potential PET-MAD, and partly relaxed in r²SCAN with the channel's inner planes held. The barriers use this stack's line-up, HSE06 edges for the channel, and dielectric-dependent PBE0 edges for the vibrating glass. The channel is two mirrored halves, whose backs are capped with hydrogen and face each other across a gap.", "check_against_measurements": {"summary": "Barriers for holes were compared with 18 photoemission values from three groups, mostly of simple oxides on GaN. A change of insulator within one group's values was 0.63 eV off, against 1.03 eV for predicting no change, but among the metal oxides alone it was hardly better than predicting no change. Barriers for electrons failed the same check (1.6 eV off, no better than no change), and oxynitrides, the interface's own dipole and the other properties are unchecked.", "properties": {"barrier for holes": {"bar": "missed, with an error in a change of 0.63 eV, where 0.5 was allowed and predicting no change gives 1.03", "least_change_taken_as_resolved": "0.65 eV"}}, "failed": {"barrier for electrons": "an error in a change of 1.63 eV, against a bar of 0.50 and 1.60 for predicting no change"}}, "known_limit": "Against 12 measured cases on GaN and SiC, ten of this method's conduction edges were within about 0.8 eV, as often high as low. MgO's was about 3 eV too low, and that of an oxide of Al and Ti 1.5 eV too high. So a change in the barrier for electrons between insulators was no better than predicting none.", "caveats": ["By our own rule, a cell is partly crystallised if its cations' strongest Bragg peak is over half a perfect crystal's. Glassy ones have 0.15 to 0.4 of it, and some lie between.", "The hybrid's gaps of these glasses can miss those of real films by about 2 eV either way. Silica's is 9.9 eV against a measured 8.9 (Afanas'ev and Stesmans, 2000), and MgO's barriers on GaN are 2.3 eV for holes and 0.1 for electrons, against a measured 1.2 and 2.8 (Supardan and colleagues, 2019)."], "against_photoemission": "This very pair wasn't compared. In the check's HfO₂ on 4H-SiC, the insulator's conduction edge over the channel's valence edge is 0.23 eV above one group's measured value, and the barrier for holes is 0.57 eV above one group's measured value. This design may miss by another amount.", "quench_ps": 13.8, "partly_crystallised": false, "strongest_bragg_peak_of_the_cations": 0.33, "barriers_ev": {"electrons": -0.045, "holes": 2.979}, "r2scan_gap_at_one_k_point_ev": 1.786, "largest_force_left_ev_angstrom": 0.06, "structure_from_learned_potential": {"lattice_angstrom": [[9.228, 5.328, 0.0], [-9.228, 5.328, 0.0], [0.0, 0.0, 45.416]], "sites_fractional": [["Si", 0.0048, 0.5078, 0.6038], ["Si", 0.1689, 0.8364, 0.6038], ["Si", 0.0005, 0.0003, 0.6038], ["Si", 0.167, 0.3354, 0.6079], ["Si", 0.3333, 0.6697, 0.6047], ["Si", 0.34, 0.1685, 0.6047], ["Si", 0.5024, 0.4992, 0.6035], ["Si", 0.6653, 0.8328, 0.6035], ["Si", 0.4981, 0.9997, 0.6034], ["Si", 0.6707, 0.3343, 0.6032], ["Si", 0.8367, 0.6695, 0.6032], ["Si", 0.8284, 0.162, 0.6038], ["C", 0.1687, 0.67, 0.5893], ["C", 0.3339, 0.0003, 0.5895], ["C", 0.1684, 0.1692, 0.5916], ["C", 0.3335, 0.4998, 0.5914], ["C", 0.5012, 0.8341, 0.5897], ["C", 0.5043, 0.3352, 0.5894], ["C", 0.6686, 0.6682, 0.5901], ["C", 0.8329, 0.9987, 0.5898], ["C", 0.6659, 0.1663, 0.5895], ["C", 0.8364, 0.5032, 0.5897], ["C", 0.0012, 0.8349, 0.5896], ["C", 0.9992, 0.3341, 0.5921], ["Si", 0.1671, 0.6673, 0.5481], ["Si", 0.3332, 0.9999, 0.5482], ["Si", 0.1671, 0.1677, 0.5492], ["Si", 0.3327, 0.4992, 0.5491], ["Si", 0.5001, 0.8333, 0.5482], ["Si", 0.5004, 0.3334, 0.5481], ["Si", 0.6669, 0.667, 0.5481], ["Si", 0.8331, 0.9997, 0.5481], ["Si", 0.6663, 0.1665, 0.548], ["Si", 0.834, 0.5008, 0.548], ["Si", 0.0003, 0.8336, 0.548], ["Si", 0.0003, 0.3335, 0.5491], ["C", 0.1667, 0.5, 0.5342], ["C", 0.3333, 0.8333, 0.5342], ["C", 0.1667, 1.0, 0.5342], ["C", 0.3333, 0.3333, 0.5342], ["C", 0.5, 0.6667, 0.5342], ["C", 0.5, 0.1667, 0.5342], ["C", 0.6667, 0.5, 0.5342], ["C", 0.8333, 0.8333, 0.5342], ["C", 0.6667, 1.0, 0.5342], ["C", 0.8333, 0.3333, 0.5342], ["C", 0.0, 0.6667, 0.5342], ["C", 0.0, 0.1667, 0.5342], ["Si", 0.1667, 0.5, 0.4925], ["Si", 0.3333, 0.8333, 0.4925], ["Si", 0.1667, 1.0, 0.4925], ["Si", 0.3333, 0.3333, 0.4925], ["Si", 0.5, 0.6667, 0.4925], ["Si", 0.5, 0.1667, 0.4925], ["Si", 0.6667, 0.5, 0.4925], ["Si", 0.8333, 0.8333, 0.4925], ["Si", 0.6667, 1.0, 0.4925], ["Si", 0.8333, 0.3333, 0.4925], ["Si", 0.0, 0.6667, 0.4925], ["Si", 0.0, 0.1667, 0.4925], ["C", 0.1667, 0.6667, 0.4786], ["C", 0.3333, 0.0, 0.4786], ["C", 0.1667, 0.1667, 0.4786], ["C", 0.3333, 0.5, 0.4786], ["C", 0.5, 0.8333, 0.4786], ["C", 0.5, 0.3333, 0.4786], ["C", 0.6667, 0.6667, 0.4786], ["C", 0.8333, 0.0, 0.4786], ["C", 0.6667, 0.1667, 0.4786], ["C", 0.8333, 0.5, 0.4786], ["C", 0.0, 0.8333, 0.4786], ["C", 0.0, 0.3333, 0.4786], ["Si", 0.1667, 0.6667, 0.4371], ["Si", 0.3333, 0.0, 0.4371], ["Si", 0.1667, 0.1667, 0.4371], ["Si", 0.3333, 0.5, 0.4371], ["Si", 0.5, 0.8333, 0.4371], ["Si", 0.5, 0.3333, 0.4371], ["Si", 0.6667, 0.6667, 0.4371], ["Si", 0.8333, 0.0, 0.4371], ["Si", 0.6667, 0.1667, 0.4371], ["Si", 0.8333, 0.5, 0.4371], ["Si", 0.0, 0.8333, 0.4371], ["Si", 0.0, 0.3333, 0.4371], ["C", 1.0, 0.5, 0.4233], ["C", 0.1667, 0.8333, 0.4233], ["C", 0.0, 0.0, 0.4233], ["C", 0.1667, 0.3333, 0.4233], ["C", 0.3333, 0.6667, 0.4233], ["C", 0.3333, 0.1667, 0.4233], ["C", 0.5, 0.5, 0.4233], ["C", 0.6667, 0.8333, 0.4233], ["C", 0.5, 1.0, 0.4233], ["C", 0.6667, 0.3333, 0.4233], ["C", 0.8333, 0.6667, 0.4233], ["C", 0.8333, 0.1667, 0.4233], ["Si", 1.0, 0.5, 0.3816], ["Si", 0.1667, 0.8333, 0.3816], ["Si", 0.0, 0.0, 0.3816], ["Si", 0.1667, 0.3333, 0.3816], ["Si", 0.3333, 0.6667, 0.3816], ["Si", 0.3333, 0.1667, 0.3816], ["Si", 0.5, 0.5, 0.3816], ["Si", 0.6667, 0.8333, 0.3816], ["Si", 0.5, 1.0, 0.3816], ["Si", 0.6667, 0.3333, 0.3816], ["Si", 0.8333, 0.6667, 0.3816], ["Si", 0.8333, 0.1667, 0.3816], ["C", 0.1667, 0.6667, 0.3678], ["C", 0.3333, 0.0, 0.3678], ["C", 0.1667, 0.1667, 0.3678], ["C", 0.3333, 0.5, 0.3678], ["C", 0.5, 0.8333, 0.3678], ["C", 0.5, 0.3333, 0.3678], ["C", 0.6667, 0.6667, 0.3678], ["C", 0.8333, 0.0, 0.3678], ["C", 0.6667, 0.1667, 0.3678], ["C", 0.8333, 0.5, 0.3678], ["C", 0.0, 0.8333, 0.3678], ["C", 0.0, 0.3333, 0.3678], ["H", 0.1667, 0.6667, 0.3442], ["H", 0.3333, 0.0, 0.3442], ["H", 0.1667, 0.1667, 0.3442], ["H", 0.3333, 0.5, 0.3442], ["H", 0.5, 0.8333, 0.3442], ["H", 0.5, 0.3333, 0.3442], ["H", 0.6667, 0.6667, 0.3442], ["H", 0.8333, 0.0, 0.3442], ["H", 0.6667, 0.1667, 0.3442], ["H", 0.8333, 0.5, 0.3442], ["H", 0.0, 0.8333, 0.3442], ["H", 0.0, 0.3333, 0.3442], ["Si", 0.999, 0.5005, 0.9994], ["Si", 0.1655, 0.8329, 0.9995], ["Si", 0.9971, 0.0019, 0.9985], ["Si", 0.1616, 0.3294, 0.9988], ["Si", 0.3323, 0.6665, 0.0003], ["Si", 0.3343, 0.1647, 0.998], ["Si", 0.4997, 0.5006, 0.0007], ["Si", 0.6678, 0.8358, 0.0015], ["Si", 0.5009, 0.0043, 0.0002], ["Si", 0.668, 0.3355, 0.0006], ["Si", 0.8383, 0.6692, 0.0013], ["Si", 0.8323, 0.1681, 0.9993], ["C", 0.1653, 0.666, 0.0135], ["C", 0.3327, 0.9993, 0.0134], ["C", 0.1672, 0.165, 0.0126], ["C", 0.3312, 0.499, 0.0135], ["C", 0.4996, 0.8351, 0.0137], ["C", 0.4988, 0.3326, 0.0133], ["C", 0.6684, 0.6683, 0.0142], ["C", 0.833, 0.0029, 0.0139], ["C", 0.667, 0.1679, 0.014], ["C", 0.8349, 0.5015, 0.0144], ["C", 0.0019, 0.8376, 0.0136], ["C", 0.9973, 0.3337, 0.0134], ["Si", 0.1661, 0.6662, 0.0552], ["Si", 0.333, 1.0, 0.0551], ["Si", 0.1669, 0.1661, 0.0546], ["Si", 0.3325, 0.4995, 0.0551], ["Si", 0.4998, 0.8338, 0.0555], ["Si", 0.4992, 0.3328, 0.0551], ["Si", 0.667, 0.6669, 0.0556], ["Si", 0.8337, 0.001, 0.0554], ["Si", 0.667, 0.1668, 0.0555], ["Si", 0.8339, 0.5001, 0.0556], ["Si", 0.0007, 0.8347, 0.0552], ["Si", 0.9993, 0.3334, 0.0551], ["C", 0.1667, 0.5, 0.0692], ["C", 0.3333, 0.8333, 0.0692], ["C", 0.1667, 1.0, 0.0692], ["C", 0.3333, 0.3333, 0.0692], ["C", 0.5, 0.6667, 0.0692], ["C", 0.5, 0.1667, 0.0692], ["C", 0.6667, 0.5, 0.0692], ["C", 0.8333, 0.8333, 0.0692], ["C", 0.6667, 1.0, 0.0692], ["C", 0.8333, 0.3333, 0.0692], ["C", 0.0, 0.6667, 0.0692], ["C", 0.0, 0.1667, 0.0692], ["Si", 0.1667, 0.5, 0.1109], ["Si", 0.3333, 0.8333, 0.1109], ["Si", 0.1667, 1.0, 0.1109], ["Si", 0.3333, 0.3333, 0.1109], ["Si", 0.5, 0.6667, 0.1109], ["Si", 0.5, 0.1667, 0.1109], ["Si", 0.6667, 0.5, 0.1109], ["Si", 0.8333, 0.8333, 0.1109], ["Si", 0.6667, 1.0, 0.1109], ["Si", 0.8333, 0.3333, 0.1109], ["Si", 0.0, 0.6667, 0.1109], ["Si", 0.0, 0.1667, 0.1109], ["C", 0.1667, 0.6667, 0.1248], ["C", 0.3333, 0.0, 0.1248], ["C", 0.1667, 0.1667, 0.1248], ["C", 0.3333, 0.5, 0.1248], ["C", 0.5, 0.8333, 0.1248], ["C", 0.5, 0.3333, 0.1248], ["C", 0.6667, 0.6667, 0.1248], ["C", 0.8333, 0.0, 0.1248], ["C", 0.6667, 0.1667, 0.1248], ["C", 0.8333, 0.5, 0.1248], ["C", 0.0, 0.8333, 0.1248], ["C", 0.0, 0.3333, 0.1248], ["Si", 0.1667, 0.6667, 0.1663], ["Si", 0.3333, 0.0, 0.1663], ["Si", 0.1667, 0.1667, 0.1663], ["Si", 0.3333, 0.5, 0.1663], ["Si", 0.5, 0.8333, 0.1663], ["Si", 0.5, 0.3333, 0.1663], ["Si", 0.6667, 0.6667, 0.1663], ["Si", 0.8333, 0.0, 0.1663], ["Si", 0.6667, 0.1667, 0.1663], ["Si", 0.8333, 0.5, 0.1663], ["Si", 0.0, 0.8333, 0.1663], ["Si", 0.0, 0.3333, 0.1663], ["C", 1.0, 0.5, 0.1801], ["C", 0.1667, 0.8333, 0.1801], ["C", 0.0, 0.0, 0.1801], ["C", 0.1667, 0.3333, 0.1801], ["C", 0.3333, 0.6667, 0.1801], ["C", 0.3333, 0.1667, 0.1801], ["C", 0.5, 0.5, 0.1801], ["C", 0.6667, 0.8333, 0.1801], ["C", 0.5, 1.0, 0.1801], ["C", 0.6667, 0.3333, 0.1801], ["C", 0.8333, 0.6667, 0.1801], ["C", 0.8333, 0.1667, 0.1801], ["Si", 1.0, 0.5, 0.2218], ["Si", 0.1667, 0.8333, 0.2218], ["Si", 0.0, 0.0, 0.2218], ["Si", 0.1667, 0.3333, 0.2218], ["Si", 0.3333, 0.6667, 0.2218], ["Si", 0.3333, 0.1667, 0.2218], ["Si", 0.5, 0.5, 0.2218], ["Si", 0.6667, 0.8333, 0.2218], ["Si", 0.5, 1.0, 0.2218], ["Si", 0.6667, 0.3333, 0.2218], ["Si", 0.8333, 0.6667, 0.2218], ["Si", 0.8333, 0.1667, 0.2218], ["C", 0.1667, 0.6667, 0.2356], ["C", 0.3333, 0.0, 0.2356], ["C", 0.1667, 0.1667, 0.2356], ["C", 0.3333, 0.5, 0.2356], ["C", 0.5, 0.8333, 0.2356], ["C", 0.5, 0.3333, 0.2356], ["C", 0.6667, 0.6667, 0.2356], ["C", 0.8333, 0.0, 0.2356], ["C", 0.6667, 0.1667, 0.2356], ["C", 0.8333, 0.5, 0.2356], ["C", 0.0, 0.8333, 0.2356], ["C", 0.0, 0.3333, 0.2356], ["H", 0.1667, 0.6667, 0.2592], ["H", 0.3333, 0.0, 0.2592], ["H", 0.1667, 0.1667, 0.2592], ["H", 0.3333, 0.5, 0.2592], ["H", 0.5, 0.8333, 0.2592], ["H", 0.5, 0.3333, 0.2592], ["H", 0.6667, 0.6667, 0.2592], ["H", 0.8333, 0.0, 0.2592], ["H", 0.6667, 0.1667, 0.2592], ["H", 0.8333, 0.5, 0.2592], ["H", 0.0, 0.8333, 0.2592], ["H", 0.0, 0.3333, 0.2592], ["O", 0.972, 0.0023, 0.963], ["O", 0.372, 0.0401, 0.8753], ["Hf", 0.7392, 0.5425, 0.8199], ["O", 0.6899, 0.3461, 0.6392], ["O", 0.1766, 0.1508, 0.7334], ["O", 0.8059, 0.935, 0.8596], ["Sr", 0.3709, 0.5368, 0.8305], ["O", 0.6208, 0.2265, 0.91], ["Sr", 0.3032, 0.4582, 0.9302], ["O", 0.5039, 0.3424, 0.6931], ["O", 0.6867, 0.6593, 0.6916], ["O", 0.2068, 0.6199, 0.9046], ["O", 0.3729, 0.2616, 0.9063], ["Sr", 0.7458, 0.9912, 0.7404], ["O", 0.4671, 0.8081, 0.863], ["O", 0.6792, 0.1615, 0.6939], ["O", 0.3323, 0.6795, 0.6397], ["O", 0.0475, 0.0705, 0.9017], ["O", 0.3154, 0.0028, 0.7116], ["O", 0.8129, 0.8213, 0.9102], ["O", 0.3382, 0.6758, 0.9639], ["O", 0.5861, 0.3093, 0.7459], ["O", 0.6806, 0.3346, 0.9652], ["Sr", 0.1961, 0.1583, 0.6709], ["Hf", 0.0476, 0.4462, 0.8768], ["O", 0.8053, 0.1374, 0.6396], ["O", 0.1662, 0.6129, 0.8477], ["O", 0.5208, 0.6825, 0.918], ["O", 0.1442, 0.3184, 0.9641], ["O", 0.9619, 0.6084, 0.7978], ["Hf", 0.8134, 0.33, 0.9348], ["O", 0.0064, 0.843, 0.6931], ["O", 0.1822, 0.6913, 0.7024], ["Hf", 0.2787, 0.806, 0.8722], ["O", 0.8756, 0.7324, 0.8411], ["O", 0.5069, 0.0098, 0.9634], ["O", 0.0849, 0.796, 0.8941], ["O", 0.9872, 0.9866, 0.6401], ["Hf", 0.0527, 0.689, 0.6703], ["Sr", 0.9225, 0.3302, 0.6714], ["O", 0.1592, 0.8344, 0.6398], ["O", 0.1244, 0.032, 0.847], ["O", 0.5061, 0.8472, 0.7016], ["Sr", 0.0143, 0.8897, 0.8016], ["Hf", 0.8357, 0.841, 0.6688], ["Sr", 0.3823, 0.3364, 0.7613], ["Hf", 0.3484, 0.8358, 0.7283], ["O", 0.733, 0.382, 0.7947], ["Sr", 0.6963, 0.1251, 0.8656], ["O", 0.6768, 0.5123, 0.9144], ["O", 0.3819, 0.1512, 0.789], ["O", 0.9911, 0.5026, 0.9621], ["Hf", 0.5181, 0.1785, 0.7108], ["O", 0.2458, 0.8663, 0.8262], ["O", 0.845, 0.6711, 0.9653], ["O", 0.3591, 0.1733, 0.6394], ["O", 0.8053, 0.1942, 0.7783], ["Hf", 0.1853, 0.705, 0.794], ["O", 0.8379, 0.6724, 0.6408], ["O", 0.9197, 0.3285, 0.8425], ["O", 0.5234, 0.5052, 0.6397], ["O", 0.5533, 0.101, 0.822], ["O", 0.1973, 0.378, 0.8745], ["Hf", 0.2143, 0.2024, 0.8758], ["O", 0.5291, 0.0333, 0.7464], ["Hf", 0.6658, 0.4802, 0.666], ["O", 0.6652, 0.8358, 0.9647], ["O", 0.8552, 0.524, 0.69], ["Hf", 0.957, 0.8752, 0.8746], ["Hf", 0.6854, 0.6571, 0.9409], ["O", 0.3868, 0.2868, 0.847], ["Hf", 0.0906, 0.6795, 0.9303], ["O", 0.1368, 0.4902, 0.7926], ["Hf", 0.5928, 0.1773, 0.7797], ["Hf", 0.1034, 0.9449, 0.7317], ["Hf", 0.6374, 0.9898, 0.6673], ["Hf", 0.6297, 0.7882, 0.8799], ["O", 0.9167, 0.2464, 0.9071], ["O", 0.3484, 0.1526, 0.9622], ["O", 0.5769, 0.5392, 0.7986], ["Sr", 0.4221, 0.6026, 0.6742], ["O", 0.9111, 0.8682, 0.753], ["O", 0.6965, 0.4033, 0.8526], ["O", 0.9295, 0.4979, 0.9066], ["O", 0.1572, 0.8191, 0.9637], ["O", 0.0123, 0.5304, 0.6402], ["Hf", 0.4204, 0.1035, 0.9257], ["Hf", 0.885, 0.0532, 0.9293], ["O", 0.8168, 0.9906, 0.6909], ["O", 0.5094, 0.5126, 0.9648], ["Hf", 0.3665, 0.0898, 0.8311], ["O", 0.5683, 0.5837, 0.8643], ["O", 0.5032, 0.9961, 0.6394], ["Sr", 0.7864, 0.5949, 0.7356], ["O", 0.8299, 0.171, 0.9621], ["O", 0.3544, 0.8854, 0.9175], ["O", 0.6717, 0.9661, 0.9115], ["Hf", 0.5627, 0.4035, 0.881], ["O", 0.1636, 0.8376, 0.7616], ["Hf", 0.9239, 0.3799, 0.8008], ["O", 0.3485, 0.7413, 0.7668], ["O", 0.6669, 0.8331, 0.6414], ["O", 0.1607, 0.3358, 0.6443], ["Hf", 0.4958, 0.84, 0.9391]]}, "structure_after_r2scan": {"lattice_angstrom": [[9.228, 5.328, 0.0], [-9.228, 5.328, 0.0], [0.0, 0.0, 45.416]], "sites_fractional": [["Si", 0.0052, 0.5076, 0.603], ["Si", 0.17, 0.8372, 0.6026], ["Si", 0.002, 0.001, 0.6033], ["Si", 0.1685, 0.3357, 0.6071], ["Si", 0.3341, 0.6699, 0.6043], ["Si", 0.341, 0.1693, 0.6038], ["Si", 0.5038, 0.5004, 0.6034], ["Si", 0.6675, 0.8347, 0.6031], ["Si", 0.4998, 0.0008, 0.6028], ["Si", 0.6705, 0.3352, 0.6026], ["Si", 0.838, 0.6703, 0.6027], ["Si", 0.8314, 0.1655, 0.6029], ["C", 0.1696, 0.6703, 0.5889], ["C", 0.3355, 0.0012, 0.5891], ["C", 0.1693, 0.1695, 0.5912], ["C", 0.335, 0.5006, 0.5912], ["C", 0.5023, 0.8347, 0.5896], ["C", 0.5047, 0.3365, 0.589], ["C", 0.6697, 0.6694, 0.59], ["C", 0.8347, 0.0006, 0.5896], ["C", 0.6672, 0.1677, 0.5892], ["C", 0.8369, 0.5037, 0.5894], ["C", 0.0021, 0.8356, 0.5892], ["C", 0.0013, 0.3355, 0.5915], ["Si", 0.1673, 0.6673, 0.5479], ["Si", 0.3336, 0.9999, 0.5479], ["Si", 0.1672, 0.1676, 0.5489], ["Si", 0.3331, 0.4993, 0.5489], ["Si", 0.5003, 0.8333, 0.5481], ["Si", 0.5005, 0.3337, 0.548], ["Si", 0.6671, 0.6672, 0.5481], ["Si", 0.8333, 0.9999, 0.548], ["Si", 0.6664, 0.1667, 0.5479], ["Si", 0.834, 0.5009, 0.5479], ["Si", 0.0003, 0.8336, 0.5478], ["Si", 0.0006, 0.3338, 0.5488], ["C", 0.1667, 0.5, 0.5342], ["C", 0.3333, 0.8333, 0.5342], ["C", 0.1667, 1.0, 0.5342], ["C", 0.3333, 0.3333, 0.5342], ["C", 0.5, 0.6667, 0.5342], ["C", 0.5, 0.1667, 0.5342], ["C", 0.6667, 0.5, 0.5342], ["C", 0.8333, 0.8333, 0.5342], ["C", 0.6667, 1.0, 0.5342], ["C", 0.8333, 0.3333, 0.5342], ["C", 0.0, 0.6667, 0.5342], ["C", 0.0, 0.1667, 0.5342], ["Si", 0.1667, 0.5, 0.4925], ["Si", 0.3333, 0.8333, 0.4925], ["Si", 0.1667, 1.0, 0.4925], ["Si", 0.3333, 0.3333, 0.4925], ["Si", 0.5, 0.6667, 0.4925], ["Si", 0.5, 0.1667, 0.4925], ["Si", 0.6667, 0.5, 0.4925], ["Si", 0.8333, 0.8333, 0.4925], ["Si", 0.6667, 1.0, 0.4925], ["Si", 0.8333, 0.3333, 0.4925], ["Si", 0.0, 0.6667, 0.4925], ["Si", 0.0, 0.1667, 0.4925], ["C", 0.1667, 0.6667, 0.4786], ["C", 0.3333, 0.0, 0.4786], ["C", 0.1667, 0.1667, 0.4786], ["C", 0.3333, 0.5, 0.4786], ["C", 0.5, 0.8333, 0.4786], ["C", 0.5, 0.3333, 0.4786], ["C", 0.6667, 0.6667, 0.4786], ["C", 0.8333, 0.0, 0.4786], ["C", 0.6667, 0.1667, 0.4786], ["C", 0.8333, 0.5, 0.4786], ["C", 0.0, 0.8333, 0.4786], ["C", 0.0, 0.3333, 0.4786], ["Si", 0.1667, 0.6667, 0.4371], ["Si", 0.3333, 0.0, 0.4371], ["Si", 0.1667, 0.1667, 0.4371], ["Si", 0.3333, 0.5, 0.4371], ["Si", 0.5, 0.8333, 0.4371], ["Si", 0.5, 0.3333, 0.4371], ["Si", 0.6667, 0.6667, 0.4371], ["Si", 0.8333, 0.0, 0.4371], ["Si", 0.6667, 0.1667, 0.4371], ["Si", 0.8333, 0.5, 0.4371], ["Si", 0.0, 0.8333, 0.4371], ["Si", 0.0, 0.3333, 0.4371], ["C", 1.0, 0.5, 0.4233], ["C", 0.1667, 0.8333, 0.4233], ["C", 0.0, 0.0, 0.4233], ["C", 0.1667, 0.3333, 0.4233], ["C", 0.3333, 0.6667, 0.4233], ["C", 0.3333, 0.1667, 0.4233], ["C", 0.5, 0.5, 0.4233], ["C", 0.6667, 0.8333, 0.4233], ["C", 0.5, 1.0, 0.4233], ["C", 0.6667, 0.3333, 0.4233], ["C", 0.8333, 0.6667, 0.4233], ["C", 0.8333, 0.1667, 0.4233], ["Si", 1.0, 0.5, 0.3816], ["Si", 0.1667, 0.8333, 0.3816], ["Si", 0.0, 0.0, 0.3816], ["Si", 0.1667, 0.3333, 0.3816], ["Si", 0.3333, 0.6667, 0.3816], ["Si", 0.3333, 0.1667, 0.3816], ["Si", 0.5, 0.5, 0.3816], ["Si", 0.6667, 0.8333, 0.3816], ["Si", 0.5, 1.0, 0.3816], ["Si", 0.6667, 0.3333, 0.3816], ["Si", 0.8333, 0.6667, 0.3816], ["Si", 0.8333, 0.1667, 0.3816], ["C", 0.1667, 0.6667, 0.3678], ["C", 0.3333, 0.0, 0.3678], ["C", 0.1667, 0.1667, 0.3678], ["C", 0.3333, 0.5, 0.3678], ["C", 0.5, 0.8333, 0.3678], ["C", 0.5, 0.3333, 0.3678], ["C", 0.6667, 0.6667, 0.3678], ["C", 0.8333, 0.0, 0.3678], ["C", 0.6667, 0.1667, 0.3678], ["C", 0.8333, 0.5, 0.3678], ["C", 0.0, 0.8333, 0.3678], ["C", 0.0, 0.3333, 0.3678], ["H", 0.1667, 0.6667, 0.3442], ["H", 0.3333, 0.0, 0.3442], ["H", 0.1667, 0.1667, 0.3442], ["H", 0.3333, 0.5, 0.3442], ["H", 0.5, 0.8333, 0.3442], ["H", 0.5, 0.3333, 0.3442], ["H", 0.6667, 0.6667, 0.3442], ["H", 0.8333, 0.0, 0.3442], ["H", 0.6667, 0.1667, 0.3442], ["H", 0.8333, 0.5, 0.3442], ["H", 0.0, 0.8333, 0.3442], ["H", 0.0, 0.3333, 0.3442], ["Si", 0.9953, 0.496, 0.9997], ["Si", 0.1638, 0.8306, 0.9989], ["Si", 0.995, 0.9987, 0.9981], ["Si", 0.1583, 0.3262, 0.9992], ["Si", 0.328, 0.6609, 0.0002], ["Si", 0.3315, 0.1624, 0.9998], ["Si", 0.4951, 0.4959, 0.0012], ["Si", 0.6664, 0.8325, 0.0008], ["Si", 0.4974, 0.9992, 0.0005], ["Si", 0.6647, 0.3321, 0.0014], ["Si", 0.8358, 0.6653, 0.0011], ["Si", 0.8291, 0.1641, 0.9996], ["C", 0.1626, 0.6633, 0.0131], ["C", 0.3305, 0.9958, 0.0137], ["C", 0.1639, 0.1622, 0.0129], ["C", 0.3279, 0.4955, 0.0137], ["C", 0.4975, 0.8308, 0.0131], ["C", 0.4969, 0.3304, 0.0141], ["C", 0.666, 0.6652, 0.0137], ["C", 0.8308, 0.9994, 0.0136], ["C", 0.6637, 0.1638, 0.014], ["C", 0.8323, 0.4985, 0.0146], ["C", 1.0, 0.8346, 0.0131], ["C", 0.9943, 0.3302, 0.0136], ["Si", 0.1656, 0.6658, 0.0551], ["Si", 0.3325, 0.999, 0.0553], ["Si", 0.166, 0.1654, 0.0548], ["Si", 0.3318, 0.4988, 0.0553], ["Si", 0.4996, 0.833, 0.0554], ["Si", 0.4991, 0.3326, 0.0556], ["Si", 0.6668, 0.6666, 0.0555], ["Si", 0.8332, 0.0003, 0.0553], ["Si", 0.6663, 0.166, 0.0556], ["Si", 0.8335, 0.4998, 0.0557], ["Si", 0.0006, 0.8343, 0.055], ["Si", 0.9987, 0.3328, 0.0552], ["C", 0.1667, 0.5, 0.0692], ["C", 0.3333, 0.8333, 0.0692], ["C", 0.1667, 1.0, 0.0692], ["C", 0.3333, 0.3333, 0.0692], ["C", 0.5, 0.6667, 0.0692], ["C", 0.5, 0.1667, 0.0692], ["C", 0.6667, 0.5, 0.0692], ["C", 0.8333, 0.8333, 0.0692], ["C", 0.6667, 1.0, 0.0692], ["C", 0.8333, 0.3333, 0.0692], ["C", 0.0, 0.6667, 0.0692], ["C", 0.0, 0.1667, 0.0692], ["Si", 0.1667, 0.5, 0.1109], ["Si", 0.3333, 0.8333, 0.1109], ["Si", 0.1667, 1.0, 0.1109], ["Si", 0.3333, 0.3333, 0.1109], ["Si", 0.5, 0.6667, 0.1109], ["Si", 0.5, 0.1667, 0.1109], ["Si", 0.6667, 0.5, 0.1109], ["Si", 0.8333, 0.8333, 0.1109], ["Si", 0.6667, 1.0, 0.1109], ["Si", 0.8333, 0.3333, 0.1109], ["Si", 0.0, 0.6667, 0.1109], ["Si", 0.0, 0.1667, 0.1109], ["C", 0.1667, 0.6667, 0.1248], ["C", 0.3333, 0.0, 0.1248], ["C", 0.1667, 0.1667, 0.1248], ["C", 0.3333, 0.5, 0.1248], ["C", 0.5, 0.8333, 0.1248], ["C", 0.5, 0.3333, 0.1248], ["C", 0.6667, 0.6667, 0.1248], ["C", 0.8333, 0.0, 0.1248], ["C", 0.6667, 0.1667, 0.1248], ["C", 0.8333, 0.5, 0.1248], ["C", 0.0, 0.8333, 0.1248], ["C", 0.0, 0.3333, 0.1248], ["Si", 0.1667, 0.6667, 0.1663], ["Si", 0.3333, 0.0, 0.1663], ["Si", 0.1667, 0.1667, 0.1663], ["Si", 0.3333, 0.5, 0.1663], ["Si", 0.5, 0.8333, 0.1663], ["Si", 0.5, 0.3333, 0.1663], ["Si", 0.6667, 0.6667, 0.1663], ["Si", 0.8333, 0.0, 0.1663], ["Si", 0.6667, 0.1667, 0.1663], ["Si", 0.8333, 0.5, 0.1663], ["Si", 0.0, 0.8333, 0.1663], ["Si", 0.0, 0.3333, 0.1663], ["C", 1.0, 0.5, 0.1801], ["C", 0.1667, 0.8333, 0.1801], ["C", 0.0, 0.0, 0.1801], ["C", 0.1667, 0.3333, 0.1801], ["C", 0.3333, 0.6667, 0.1801], ["C", 0.3333, 0.1667, 0.1801], ["C", 0.5, 0.5, 0.1801], ["C", 0.6667, 0.8333, 0.1801], ["C", 0.5, 1.0, 0.1801], ["C", 0.6667, 0.3333, 0.1801], ["C", 0.8333, 0.6667, 0.1801], ["C", 0.8333, 0.1667, 0.1801], ["Si", 1.0, 0.5, 0.2218], ["Si", 0.1667, 0.8333, 0.2218], ["Si", 0.0, 0.0, 0.2218], ["Si", 0.1667, 0.3333, 0.2218], ["Si", 0.3333, 0.6667, 0.2218], ["Si", 0.3333, 0.1667, 0.2218], ["Si", 0.5, 0.5, 0.2218], ["Si", 0.6667, 0.8333, 0.2218], ["Si", 0.5, 1.0, 0.2218], ["Si", 0.6667, 0.3333, 0.2218], ["Si", 0.8333, 0.6667, 0.2218], ["Si", 0.8333, 0.1667, 0.2218], ["C", 0.1667, 0.6667, 0.2356], ["C", 0.3333, 0.0, 0.2356], ["C", 0.1667, 0.1667, 0.2356], ["C", 0.3333, 0.5, 0.2356], ["C", 0.5, 0.8333, 0.2356], ["C", 0.5, 0.3333, 0.2356], ["C", 0.6667, 0.6667, 0.2356], ["C", 0.8333, 0.0, 0.2356], ["C", 0.6667, 0.1667, 0.2356], ["C", 0.8333, 0.5, 0.2356], ["C", 0.0, 0.8333, 0.2356], ["C", 0.0, 0.3333, 0.2356], ["H", 0.1667, 0.6667, 0.2592], ["H", 0.3333, 0.0, 0.2592], ["H", 0.1667, 0.1667, 0.2592], ["H", 0.3333, 0.5, 0.2592], ["H", 0.5, 0.8333, 0.2592], ["H", 0.5, 0.3333, 0.2592], ["H", 0.6667, 0.6667, 0.2592], ["H", 0.8333, 0.0, 0.2592], ["H", 0.6667, 0.1667, 0.2592], ["H", 0.8333, 0.5, 0.2592], ["H", 0.0, 0.8333, 0.2592], ["H", 0.0, 0.3333, 0.2592], ["O", 0.9702, 0.9969, 0.9623], ["O", 0.3839, 0.0058, 0.8703], ["Hf", 0.6756, 0.5039, 0.8286], ["O", 0.6876, 0.3486, 0.6386], ["O", 0.1825, 0.156, 0.7313], ["O", 0.7829, 0.8814, 0.8558], ["Sr", 0.3398, 0.5066, 0.8329], ["O", 0.5915, 0.2018, 0.9128], ["Sr", 0.2939, 0.434, 0.9295], ["O", 0.5112, 0.3459, 0.6932], ["O", 0.6941, 0.6637, 0.6916], ["O", 0.1957, 0.5922, 0.9053], ["O", 0.3316, 0.2016, 0.9069], ["Sr", 0.749, 0.9986, 0.7387], ["O", 0.4431, 0.757, 0.8613], ["O", 0.6914, 0.1715, 0.6935], ["O", 0.3314, 0.6774, 0.6393], ["O", 0.0118, 0.0393, 0.899], ["O", 0.3296, 0.0155, 0.7088], ["O", 0.7939, 0.7861, 0.9088], ["O", 0.3291, 0.6638, 0.9637], ["O", 0.6018, 0.3255, 0.7464], ["O", 0.6751, 0.3312, 0.9659], ["Sr", 0.2021, 0.1582, 0.6703], ["Hf", 0.0277, 0.421, 0.8779], ["O", 0.8139, 0.1481, 0.639], ["O", 0.1355, 0.5884, 0.8499], ["O", 0.5074, 0.6606, 0.9183], ["O", 0.1377, 0.3135, 0.9645], ["O", 0.9912, 0.5999, 0.783], ["Hf", 0.8019, 0.3196, 0.9359], ["O", 0.0172, 0.8492, 0.6922], ["O", 0.1941, 0.6945, 0.6993], ["Hf", 0.268, 0.7791, 0.8711], ["O", 0.8595, 0.6833, 0.8407], ["O", 0.4962, 0.9961, 0.9632], ["O", 0.0798, 0.7777, 0.894], ["O", 0.9901, 0.9874, 0.6395], ["Hf", 0.0575, 0.6902, 0.6684], ["Sr", 0.9454, 0.3336, 0.6719], ["O", 0.1617, 0.8364, 0.6386], ["O", 0.1061, 0.9924, 0.8468], ["O", 0.5204, 0.8591, 0.6998], ["Sr", 0.0029, 0.8368, 0.8006], ["Hf", 0.8416, 0.8447, 0.6687], ["Sr", 0.386, 0.3438, 0.7605], ["Hf", 0.3565, 0.8434, 0.7244], ["O", 0.738, 0.3971, 0.8009], ["Sr", 0.6783, 0.1078, 0.8648], ["O", 0.6507, 0.4805, 0.9163], ["O", 0.3953, 0.1639, 0.7894], ["O", 0.9851, 0.4936, 0.9625], ["Hf", 0.5324, 0.1883, 0.7113], ["O", 0.2447, 0.8422, 0.8212], ["O", 0.8413, 0.6641, 0.9649], ["O", 0.3609, 0.1733, 0.6384], ["O", 0.8194, 0.2238, 0.7757], ["Hf", 0.2071, 0.6992, 0.7864], ["O", 0.8412, 0.6746, 0.6404], ["O", 0.9098, 0.3132, 0.8422], ["O", 0.5257, 0.5075, 0.6397], ["O", 0.5526, 0.0812, 0.8184], ["O", 0.1744, 0.3458, 0.8747], ["Hf", 0.1878, 0.167, 0.8745], ["O", 0.5381, 0.0451, 0.7465], ["Hf", 0.6709, 0.4838, 0.6656], ["O", 0.6655, 0.8325, 0.9635], ["O", 0.8637, 0.5255, 0.6891], ["Hf", 0.9382, 0.8386, 0.8738], ["Hf", 0.6753, 0.6359, 0.9413], ["O", 0.3687, 0.2517, 0.8489], ["Hf", 0.0926, 0.6662, 0.9307], ["O", 0.1558, 0.487, 0.795], ["Hf", 0.606, 0.1935, 0.7797], ["Hf", 0.1151, 0.9517, 0.7305], ["Hf", 0.6493, 0.0015, 0.6656], ["Hf", 0.6121, 0.7514, 0.879], ["O", 0.8936, 0.2252, 0.9074], ["O", 0.3432, 0.1509, 0.9641], ["O", 0.5368, 0.514, 0.8019], ["Sr", 0.4275, 0.61, 0.6741], ["O", 0.927, 0.8639, 0.7526], ["O", 0.6605, 0.3448, 0.8566], ["O", 0.9189, 0.485, 0.9076], ["O", 0.164, 0.8233, 0.9626], ["O", 0.0128, 0.5279, 0.6394], ["Hf", 0.3944, 0.0678, 0.931], ["Hf", 0.8662, 0.033, 0.9296], ["O", 0.8292, 0.9999, 0.6902], ["O", 0.4981, 0.5017, 0.9653], ["Hf", 0.3642, 0.0641, 0.8286], ["O", 0.5595, 0.5418, 0.8651], ["O", 0.5082, 0.9985, 0.6389], ["Sr", 0.8088, 0.5935, 0.7354], ["O", 0.8197, 0.1608, 0.9623], ["O", 0.3407, 0.8578, 0.9173], ["O", 0.6582, 0.9408, 0.9089], ["Hf", 0.534, 0.3429, 0.8864], ["O", 0.1933, 0.8487, 0.7573], ["Hf", 0.9346, 0.395, 0.8012], ["O", 0.3591, 0.7241, 0.7582], ["O", 0.6728, 0.8387, 0.6412], ["O", 0.1618, 0.3344, 0.6435], ["Hf", 0.4886, 0.821, 0.9388]]}, "definitions": "The barrier for holes is the channel's valence edge less the insulator's, and that for electrons is the insulator's conduction edge less the channel's. By our own rule, the glass's valence edge passes over one filled level for every 20 anions, which in oxides usually puts it 0.2 to 0.7 eV under the highest, and with nitrogen can put it further. Its conduction edge passes over up to as many empty levels that are spread over fewer than ten atoms.", "run_times": ["r²SCAN and HSE06 on the channel's crystal (8 atoms): 8 s on 16 vCPUs (Intel Xeon).", "melt, quench and vibrations of the glass with PET-MAD, 6 runs (100 atoms): 2,120 to 2,501 s each on 4 vCPUs (AMD EPYC).", "r²SCAN relaxation of the glass in the DFT code, 6 runs (100 atoms): 233 to 700 s each on 16 vCPUs (AMD EPYC, Intel Xeon).", "levels of the glass in the DFT code, once with HSE06 and twice with dielectric-dependent PBE0, 6 runs (100 atoms): 541 to 2,048 s each on 16 vCPUs (AMD EPYC, Intel Xeon).", "melt and quench of the insulator on the channel with PET-MAD, 10 runs (272 atoms): 877 to 4,091 s each on 16 vCPUs (AMD EPYC).", "r²SCAN relaxation of the stack in the DFT code, 10 runs (368 atoms): 272 to 892 s each on 16 vCPUs (AMD EPYC, Intel Xeon)."]}